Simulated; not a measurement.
{"formula": "KPaN2", "space_group": "R-3m", "property": "electric field gradients and quadrupole couplings", "method": {"name": "r²SCAN", "program": "dft", "known_error": "In our tests on 74 crystals, 83 quadrupole couplings of various elements lay typically 10% from the measured ones, and within 25% four times in five, though small ones can be far off."}, "notes": ["The gradients are for atoms at rest. Vzz is the tensor's principal value of largest size. A coupling is the size of eQVzz/h, for the isotope's tabulated quadrupole moment Q (Stone, IAEA, INDC(NDS)-0833, 2021). The gradients are calculated with harder PAW data than usual, which can change the gradients at elements other than Pa by about a tenth.", "Spin–orbit coupling is left out, which can move the gradients at and beside Pa. In our tests it moved some heavy elements' by next to nothing, and Bi's in Bi₂Se₃ by over half.", "The remaining notes are on the crystal's structure and ground state.", "Few compounds of Pa have been made, so a missing competing phase is likelier than usual.", "The gap in r²SCAN is typically 20 to 30% too narrow, by our tests.", "With spin–orbit coupling a gap in r²SCAN is usually too narrow, so it needn't be nearer the real one than the gap without."], "structure": {"cell": {"a": 3.598, "c": 19.159}, "sites": [["K", "3a", 0, 0, 0], ["Pa", "3b", 0, 0, 0.5], ["N", "6c", 0, 0, 0.2204]], "relaxed_in": "r²SCAN", "starting_structure": "a calculated one from the Alexandria database"}, "values": {"sites": {"K": {"Vzz_1e21_V_per_m2": -4.26, "asymmetry": 0.0, "isotope": "39K", "quadrupole_coupling_size_MHz": 6.21, "highest_NQR_line_MHz": 3.1}, "Pa": {"Vzz_1e21_V_per_m2": 84.1, "asymmetry": 0.0, "Vzz_axis": "along c"}, "N": {"Vzz_1e21_V_per_m2": 2.05, "asymmetry": 0.0, "isotope": "14N", "quadrupole_coupling_size_MHz": 1.01, "highest_NQR_line_MHz": 0.758}}}, "ground_state": {"method": "r²SCAN", "program": "dft", "energy_above_hull_meV_per_atom": 0, "magnetic_order": "none"}, "run_times": {"this_property": ["r²SCAN single point with electric field gradients (4 atoms, 578 k-points, 800 eV cutoff): 23 s on 4 vCPUs (Intel Xeon)."]}}